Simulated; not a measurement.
{"step": "cyclo[CH2CH2CH2CH2CH]* → cyclo[CH2CH2CH2CHCH]* + H*", "face": "Al₃Ti(110)", "about": "Part of a network of reactions for the thermal atomic layer deposition of Al3Ti on itself. The slab was cut from the crystal at rev-vdW-DF2's lattice (a = 3.833, c = 8.610 Å), and is 8.1 Å thick, with its lowest 57% of atoms held and Al outermost. In rev-vdW-DF2 it had the lowest surface energy of 23 endings of 9 low-index faces that aren't polar, each in its smallest cell, at chemical potentials midway between those of the film's equilibria with its two neighbouring solids. In rev-vdW-DF2's tests of this slab with Cl, CO and an adatom, a finer k-mesh than the energies' moved an energy of adsorption by up to 0.03 eV (1.9%), a wider cell (where the site was the same) by 0.007 eV (0.5%), and more held layers by 0.07 eV (4.5%), where the percentages are of those energies' mean size.", "method": "Plane-wave PAW DFT in our DFT code. rev-vdW-DF2 made the structures and vibrations, from starts that learned potentials proposed, and r²SCAN+rVV10, optB88-vdW and RPBE are single points on those structures. optB88-vdW is close kin to rev-vdW-DF2, so their agreement shows little, and RPBE has no dispersion, so it binds large fragments too weakly. A star marks what is adsorbed. Each fragment is alone in its cell on a clean face, where a film that grows is crowded and rough. Energies are electronic, with no zero-point energy unless they say so. The slab is Al66Ti18, with its lowest 48 atoms held, in a cell of 1.40 nm² by 25 Å, with a dipole correction. Its k-mesh is 2×2 shifted for structures and 3×3 shifted for energies, which are extrapolated from a Gaussian smearing of 0.2 eV. Each energy had a search for lower electronic states. rev-vdW-DF2's also tested for a magnet, and the other methods have spin only where it found one. Wavenumbers are with the slab held still, so by the reduced mass the stretch of a bond to one of its atoms is too low, by up to about half where that atom is much the lighter. Reactants and products are each at their lowest found, and apart, from runs that aren't among those timed here. Atoms count as bonded within 1.22 times the sum of their covalent radii plus 0.1 Å, and hollows of different stacking aren't told apart.", "search": "The learned potential PET-MAD began 18 scans and 40 guesses with the bonds half made, and refined the lowest, which it also tried at 24 other places. Another learned potential climbed from 32 copies of the lowest tops. DFT tried 4 of the lowest paths, and a lower one may exist. Moves between sites and conformers are taken to be faster than the step. One calculator jumped between all these structures, which is the likely cause of any warning on its trajectory's energy.", "known_errors": ["Against 15 barriers of small molecules on Ru, Rh, Ir and NiAl, derived from measurements (three are those of functionals that match molecular beams, one of them RPBE), the mean absolute error was 0.41 eV (46% of the mean size) in rev-vdW-DF2, 0.50 (55%) in r²SCAN+rVV10, 0.35 (39%) in optB88-vdW and 0.16 (18%) in RPBE. On average rev-vdW-DF2 put the 7 from the gas 0.56 eV (77%) too low, the 5 splittings on the surface 0.29 eV (31%) too low and the 3 recombinations 0.28 eV (22%) too high. In rev-vdW-DF2, 29 differences between them of over 0.2 eV (0.87 on average) were 58% off, and 86% had the right sign. So rev-vdW-DF2 missed our pass mark (0.2 eV and 25%, with differences under 50% off and 85% right in sign). RPBE met it. Trends between faces are barely tested. No measured case had a halogen, a precursor or a large ligand, or was on Mo or a silicide.", "A random 162 steps were searched again on PET-MAD alone, about three times as hard and from another seed. In rev-vdW-DF2 its top was over 0.1 eV lower (about 14% of a typical barrier) in 24, and that much higher in 11. Only 10 of the lower ones were converged saddles that lead to the products, and those were at most 0.5 eV lower.", "As a test of the program alone, VASP made r²SCAN+rVV10 single points on the same structures for 1099 steps of smaller fragments without spin. Its barriers differed from our DFT code's by a mean 0.004 eV (0.6% of their mean size), and by at most 0.03."], "outcome": "The top is a saddle that was converged on DFT's forces, with a negative curvature along its mode. DFT relaxations from its two sides gave the structures before and after it. Those could stop at 0.05 eV/Å, so either may be a shelf and no true minimum.", "top_above_the_reactants_eV": {"rev-vdW-DF2": 1.03, "r²SCAN+rVV10": 1.07, "optB88-vdW": 1.11, "RPBE": 1.23, "range": "0.20 eV, 18% of their mean size (0.08 eV without RPBE)"}, "reaction_energy_eV": {"rev-vdW-DF2": 0.37, "r²SCAN+rVV10": 0.36, "optB88-vdW": 0.4, "RPBE": 0.41, "range": "0.05 eV, 13% of their mean size (0.04 eV without RPBE)", "signs": "agree"}, "rates": {"about": "By transition-state theory, at kT/h over the highest in free energy of the top and the two sides, with no tunnelling, diffusion or count of equivalent paths. Where two fragments meet, a constant is per site, and is to be multiplied by both coverages. The adsorbate's atoms vibrate harmonically on a rigid slab, with imaginary modes and those under 50 cm⁻¹ raised to that, which understates the entropy of what is loosely bound.", "°C": [200, 300, 400], "forward": {"rev-vdW-DF2_zero_point_change_to_the_top_eV": -0.19, "rev-vdW-DF2_prefactor_over_the_top_at_300_°C_per_s": "2.8e+12", "log10_rate_constant_per_s": {"rev-vdW-DF2": [3.5, 5.1, 6.3], "r²SCAN+rVV10": [3.0, 4.7, 5.9], "optB88-vdW": [2.6, 4.4, 5.7], "RPBE": [1.3, 3.3, 4.8], "range": [2.2, 1.8, 1.5], "range_without_RPBE": [0.9, 0.7, 0.6]}}, "backward": {"rev-vdW-DF2_zero_point_change_to_the_top_eV": -0.06, "rev-vdW-DF2_prefactor_over_the_top_at_300_°C_per_s": "5.2e+11", "log10_rate_constant_per_s": {"rev-vdW-DF2": [5.3, 6.4, 7.2], "r²SCAN+rVV10": [4.7, 5.9, 6.8], "optB88-vdW": [4.7, 6.0, 6.8], "RPBE": [3.6, 5.0, 6.0], "range": [1.7, 1.4, 1.2], "range_without_RPBE": [0.6, 0.5, 0.4]}}}, "in_rev-vdW-DF2": {"apart": {"cyclo[CH2CH2CH2CH2CH]*": "C to 1 Al", "cyclo[CH2CH2CH2CHCH]*": "no bond to the slab", "H*": "H to 2 Al and 1 Ti"}, "along_the_path": {"before": {"eV_against_the_top_on_the_structures_mesh": -1.04, "parting_C3–H4_Å": 1.1, "bonded": "C to 1 Al"}, "top": {"eV_against_the_top_on_the_structures_mesh": 0.0, "parting_C3–H4_Å": 1.66, "bonded": "C to 1 Al; H to 1 Ti"}, "after": {"eV_against_the_top_on_the_structures_mesh": -0.62, "parting_C3–H4_Å": 3.11, "bonded": "H to 2 Al and 1 Ti"}}, "at_the_top": {"bonds_to_the_slab_Å": {"C1–Al(s)": [2.15], "H4–Ti(s)": [2.0]}, "own_bonds_Å": {"C1–C3": 1.43, "C3–C6": 1.5, "C6–C9": 1.54, "C1–C12": 1.53, "C9–C12": 1.54}, "bader_charge_e": -0.82, "bader_charges_e": {"C1": -0.44, "C3": -0.07, "C6": 0.04, "C9": 0.03, "C12": 0.04}, "work_function_eV": {"clean": 4.3, "with_it": 3.85}, "d_band_centre_of_the_bonded_atoms_when_clean_eV": 1.23, "largest_move_of_a_slab_atom_Å": 0.19, "wavenumbers_cm-1": "813i 56 65 102 131 193 238 297 415 552 620 701 808 825 845 877 890 913 949 992 1009 1036 1085 1155 1161 1196 1251 1252 1274 1306 1359 1401 1431 1444 2887 2901 2907 2921 2932 3002 3020 3048", "structure_Å": "C1 0.00 0.00 2.34; H2 0.59 0.91 2.50; C3 0.67 -1.26 2.29; H4 0.74 -1.75 0.70; H5 1.76 -1.36 2.31; C6 -0.18 -2.32 2.95; H7 0.22 -2.47 3.97; H8 -0.15 -3.30 2.45; C9 -1.59 -1.69 3.00; H10 -2.12 -1.92 2.06; H11 -2.20 -2.07 3.82; C12 -1.32 -0.18 3.10; H13 -1.17 0.12 4.15; H14 -2.15 0.43 2.70; Al(s) -0.20 -0.01 0.19; Ti(s) 1.13 -2.16 -1.21"}}, "run_times": ["a search for a fragment's poses with the learned potential PET-MAD (98 atoms): 407 s on 16 vCPUs (AMD EPYC).", "a search for a step's saddles with the learned potential PET-MAD (98 atoms): 620 s on 16 vCPUs (AMD EPYC).", "rev-vdW-DF2 search for a saddle and its ends in our DFT code, with the learned potential PET-MAD choosing the steps, 2 runs (98 atoms): 491 to 698 s each on 16 vCPUs (AMD EPYC, Intel Xeon).", "rev-vdW-DF2 relaxation of a slab in our DFT code (84 atoms): 22 s on 16 vCPUs (AMD EPYC).", "rev-vdW-DF2 single point on a slab in our DFT code, with a search for lower electronic states, 3 runs (84 to 98 atoms): 16 to 241 s each on 16 vCPUs (AMD EPYC).", "r²SCAN+rVV10 single point on a slab in our DFT code, with a search for lower electronic states, 2 runs (84 to 98 atoms): 87 to 179 s each on 16 vCPUs (AMD EPYC, Intel Xeon).", "optB88-vdW single point on a slab in our DFT code, with a search for lower electronic states, 2 runs (84 to 98 atoms): 23 to 56 s each on 16 vCPUs (AMD EPYC, Intel Xeon).", "RPBE single point on a slab in our DFT code, with a search for lower electronic states, 2 runs (84 to 98 atoms): 21 to 51 s each on 16 vCPUs (AMD EPYC, Intel Xeon).", "searches for saddles and their ends with a learned potential, and not DFT (98 atoms): 6 s on one shared H100.", "rev-vdW-DF2 force constants of an adsorbate by finite differences in our DFT code, 3 runs (98 atoms): 807 to 1,865 s each on 16 vCPUs (Intel Xeon)."]}